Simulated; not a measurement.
{"formula": "PbMoO4", "space_group": "I4_1/a", "property": "relaxed structure and ground state", "method": {"name": "B3LYP", "program": "dft", "in_general": "The crystal is relaxed with density functional theory in a plane-wave PAW code, using B3LYP, a hybrid functional that was fitted to molecules, with a fifth of exact exchange, with spin. DFT starts from a learned potential's guess (PET-MAD or PET-OMat) where that lies near the starting structure, and from the starting structure too where the guess goes far. A few collinear magnetic orders are tried wherever a moment survives, and the relaxation keeps the starting symmetry unless such an order lowers it. All this is at 0 K, for perfectly ordered crystals, without zero-point energy, spin–orbit coupling, a Hubbard U or long-range dispersion forces. Here r²SCAN relaxes each crystal first and searches its magnetic orders. B3LYP then relaxes it again on a coarser k-mesh, and its energy is corrected to the usual mesh by the change that r²SCAN shows between the two. In HSE06, where we tested it, that leaves an error of about 2 meV per atom in an insulator, and up to 20 in a metal. Where both functionals give a crystal no moments and a gap of over 0.15 eV, and r²SCAN shows that the coarser mesh displaces its structure, that is corrected in the same way.", "caveats": ["Spin–orbit coupling, which is left out, may narrow this gap. In our tests on 186 insulators with lead, pooled over methods from PBE and r²SCAN to hybrids and G₀W₀, it took 0.3 eV off the gap in the median, and up to 1.4."]}, "values": {"volume_Å3_per_atom": 15.7, "density_g_per_cm3": 6.47, "formation_energy_eV_per_atom": -1.986, "band_gap_eV": 4.47, "least_direct_gap_eV": 4.58, "magnetic_order": "none"}, "structure": {"origin_choice": 2, "cell": {"a": 5.528, "c": 12.332}, "sites": [["Pb", "4a", 0, 0.25, 0.125], ["Mo", "4b", 0, 0.25, 0.625], ["O", "16f", 0.132, 0.017, 0.7043]], "relaxed_in": "B3LYP", "starting_structure": "a measured one from the Crystallography Open Database", "before_relaxation": {"space_group": "I4_1/a", "origin_choice": 2, "cell": {"a": 5.431, "c": 12.106}, "sites": [["Pb", "4a", 0, 0.25, 0.125], ["Mo", "4b", 0, 0.25, 0.625], ["O", "16f", 0.1366, 0.0148, 0.7061]]}}, "measured": ["Measured at an unlisted temperature: a = 5.431 Å and c = 12.106 Å (Leciejewicz, Zeitschrift für Kristallographie 121, 158, 1965; COD 9008105). The relaxed volume is 5.5% larger. In the measured cell, the relaxed fractional coordinates put every atom within 0.04 Å of its measured place."], "notes_on_the_results": {"notes": ["Relaxed PbMoO₄: space group I4_1/a, 12 atoms in the primitive cell, 15.70 Å³ per atom, 6.47 g/cm³", "Neighbours: Pb has 8 O (4 at 2.67 and 4 at 2.70 Å) [PbO₈ triangular dodecahedron]. Mo has 4 O at 1.77 Å [MoO₄ tetrahedron]. O has 1 Mo at 1.77 Å and 2 Pb at 2.67 and 2.70 Å. The shortest Pb–Mo distance is 3.91 Å.", "Formation energy: −1.986 eV per atom, from fcc Pb (space group Fm-3m), bcc Mo (space group Im-3m) and O₂ molecules.", "Magnetism: no moments.", "r²SCAN had relaxed the crystal to 14.96 Å³ per atom.", "Band gap (B3LYP): 4.47 eV, indirect, from a point near k = (0.33, 0.39, 0) to a point near k = (0.48, 0.03, 0). The least direct gap is 4.58 eV, at a point near k = (0.46, 0.03, 0). Spin–orbit coupling, which is left out, may narrow this gap. In our tests on 186 insulators with lead, pooled over methods from PBE and r²SCAN to hybrids and G₀W₀, it took 0.3 eV off the gap in the median, and up to 1.4. On this structure r²SCAN's gap is 3.29 eV, and its least direct gap is 3.39 eV. Here k is in the reciprocal axes of the conventional cell."]}, "run_times": {"this_calculation": ["r²SCAN single point, 3 runs (12 atoms): from 3 s (16 k-points) to 16 s (75 k-points, spin-polarised) on 4 vCPUs (Intel Xeon), summing to 29 s.", "r²SCAN relaxation (12 atoms, 75 k-points, 6 steps): 25 s on 4 vCPUs (Intel Xeon).", "r²SCAN relaxation (12 atoms, 200 k-points, 2 steps): 3 s on one H100 GPU.", "B3LYP relaxation (12 atoms, 16 k-points, 7 steps): 66 s on 16 vCPUs (Intel Xeon).", "r²SCAN single point with band energies, 3 runs (12 atoms, 4×4×4 k-mesh): from 6 s (bands at 21 k-points) to 11 s (bands at 51 k-points) on 4 vCPUs (Intel Xeon), summing to 26 s.", "B3LYP single point with band energies (12 atoms, 32 k-points, bands at 3 k-points): 29 s on 16 vCPUs (Intel Xeon).", "Together these used 31 vCPU-minutes and 3 s of an H100."]}}